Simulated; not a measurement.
{"formula": "BiAlO3", "space_group": "R-3", "property": "band gap", "method": {"name": "HSE06, without phonons or spin–orbit coupling, but for the values that name the coupling", "program": "dft", "known_error": "In our tests on crystals other than halides to which it gave 4 to 6 eV, HSE06 missed 14 measured band gaps by 0.4 eV on average, nearly always too narrow, and 28 edges of absorption by as much, either way."}, "notes": ["HSE06's band edges were sought on its k-mesh, at points where the ground state's bands lie at or near their edges, and where its own levels pointed to a narrower gap. So a place that symmetry doesn't fix is usually taken from those bands, and is only rough.", "The change that spin–orbit coupling makes to the gap is from HSE06 made self-consistent with it.", "Coordinates of k are in the reciprocal axes of the conventional cell."], "values": {"band_gap_eV": 4.07, "gap_type": "indirect", "valence_top_at": "Γ", "conduction_bottom_at": "near k = (0.59, −0.27, 0.36)", "least_direct_gap_eV": 4.5, "least_direct_gap_at": "near k = (0.6, −0.3, 0.6)", "band_gap_with_spin_orbit_eV": 3.96, "least_direct_gap_with_spin_orbit_eV": 4.4}, "structure": {"cell": {"a": 4.976, "c": 19.699}, "sites": [["Bi", "6c", 0, 0, 0.1037], ["Al", "6c", 0, 0, 0.3335], ["O", "18f", 0.0002, 0.3655, 0.9472]], "relaxed_in": "r²SCAN+rVV10", "starting_structure": "a calculated one from the Open Quantum Materials Database"}, "ground_state": {"method": "r²SCAN+rVV10", "program": "dft", "energy_above_hull_meV_per_atom": 64, "band_gap_eV": 3.35, "band_gap_with_spin_orbit_eV": 3.26, "magnetic_order": "none"}, "notes_on_the_results": {"notes": ["The remaining notes are on the crystal's structure and ground state.", "Another structure of this formula, a measured one (COD 4002369) in space group R3c, lies 34 meV per atom below the crystal."]}, "run_times": {"this_property": ["HSE06 single point with band energies, 2 runs (10 atoms): 12 s (49 k-points, bands at 6 k-points) and 12 s (32 k-points, bands at 2 k-points) on 16 vCPUs (AMD EPYC).", "HSE06+SOC single point with band energies (10 atoms, 32 k-points, bands at 2 k-points): 44 s on 16 vCPUs (AMD EPYC).", "Together these used 18 vCPU-minutes."]}}